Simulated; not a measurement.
{"formula": "LiBaCl3", "space_group": "Pm-3m", "property": "refractive index and optical absorption", "method": {"name": "r²SCAN by independent particles, moved to HSE06's gap, without excitons, local fields, phonons or spin–orbit coupling", "program": "dft", "known_error": "In our tests on 54 crystals with direct gaps over 1.2 eV, it missed the refractive index measured below the gap by 3% on average, while Abbe numbers were about a quarter too high, and absorption near the edge was often only half the measured."}, "notes": ["The onsets rest on HSE06's gap, which is too narrow in such halides, and leave out excitons, which lower a real edge and so take back part of that error. In our tests on five, that gap lay from 1.5 eV under the measured edge of absorption to 0.3 above it.", "The remaining notes are on the crystal's structure and ground state.", "The gap of a halide in r²SCAN is typically 25 to 35% too narrow, by our tests."], "values": {"refractive_index_at_long_wavelengths": 1.79, "electronic_permittivity": 3.22, "refractive_index_at_589_nm": 1.82, "abbe_number": 44, "onset_of_direct_absorption_at_1_per_μm_eV": 6.48, "onset_above_band_gap_eV": 0.92, "onset_of_direct_absorption_at_10_per_μm_eV": 6.77, "direct_absorption_at_589_nm_per_μm": 0, "efficiency_of_an_ideal_solar_cell_0.5_μm_thick_by_direct_absorption_percent": 0.0}, "structure": {"cell": {"a": 4.863}, "sites": [["Li", "1a", 0, 0, 0], ["Ba", "1b", 0.5, 0.5, 0.5], ["Cl", "3d", 0.5, 0, 0]], "relaxed_in": "r²SCAN", "starting_structure": "a calculated one from the Alexandria database"}, "ground_state": {"method": "r²SCAN", "program": "dft", "energy_above_hull_meV_per_atom": 56, "magnetic_order": "none"}, "notes_on_the_results": {"notes": ["Every transition is moved up by 0.77 eV, which makes the least direct gap 5.64 eV, as in HSE06. The band gap in HSE06 is 5.56 eV, and without phonons nothing is absorbed between the two.", "The transition across r²SCAN's least direct gap, at Γ, is weak: its Kane energy 2|p|²/m is 0.20 eV, as a mean over polarisations. Several states lie at each end, and the Kane energy is summed over those at one end. The first transition at that point whose mean Kane energy is 1 eV or more lies 0.86 eV higher.", "Direct absorption that is under 1 per μm, but can still matter in a thick piece, begins at the least direct gap of 5.64 eV.", "Up to 13 eV, the mean ε₂, smoothed by 0.1 eV, has peaks of 5.3 at 7.6 eV, 4.2 at 9.4 eV, 4.6 at 10.3 eV and 4.3 at 11.4 eV."]}, "run_times": {"this_property": ["HSE06 single point with band energies (5 atoms, 54 k-points, bands at 2 k-points): 5 s on 16 vCPUs (AMD EPYC).", "r²SCAN single point with independent-particle optics (5 atoms, 128 k-points, 45 bands, k·p interpolation between the k-points): 15 s on 4 vCPUs (Intel Xeon).", "r²SCAN single point with independent-particle optics (5 atoms, 128 k-points, 1 k-point for the optics, 18 empty bands): 5 s on 4 vCPUs (Intel Xeon).", "Together these used 2.7 vCPU-minutes."]}}